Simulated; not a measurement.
{"formula": "Co2NiPd8", "space_group": "C2/m", "property": "relaxed structure and formation energy", "method": {"name": "r²SCAN", "program": "dft", "known_error": "On magnetic metals in our tests, it missed measured formation enthalpies by 0.08 eV per atom and volumes by 2% on average. Its competing phases and elements may have used any of our builds. Put on one zero, their energies agreed within 0.13 meV per atom in nine of ten, but about one magnetic run in fifty ended in another state."}, "notes": ["A learned potential took the relaxation's first steps, and DFT finished it. No distortion of lower symmetry was looked for, except any that an order of spins or orbitals brings, so the crystal may be unstable against one.", "The hull is built from a list of measured and predicted phases of these elements, in the same method. Most of those were relaxed by a learned potential and then loosely by DFT, which in a few left the potential's cell as it was.", "In our tests the cohesive energies of 22 transition metals missed by 0.4 eV per atom on average, and a compound carries its elements' errors in proportion.", "The states at the Fermi level are averaged over about 0.1 eV.", "A label such as Pd1 counts that element's sites, in the structure's order.", "The formation energy is relative to ferromagnetic fcc Co (lower in r²SCAN than its usual form), ferromagnetic fcc Ni and fcc Pd (ferromagnetic in r²SCAN, unlike the real metal; the moments lower that metal by about 10 meV per Pd atom).", "Our list of phases has no other structure of this formula, so none was compared.", "r²SCAN puts the magnetic metals Cr, Fe and Co too low in energy beside many of their compounds, so one that has been made can seem unstable, most of all where that element is among its competing phases. In our tests, the formation energies of CoSb, Co₂P, Zr₂Co, HfCo₂, FeGe, FeSi and Cr₃Si lay about 0.1 to 0.2 eV per atom above measured ones, but those of Pt's alloys with Cr or Fe (CrPt₃, FePt, FePt₃ and Fe₃Pt) lay about as far below.", "r²SCAN can give a metal moments that are too large, or that the real one lacks, and can choose the wrong order."], "values": {"formation_energy_eV_per_atom": 0.002, "energy_above_hull_meV_per_atom": 27, "cohesive_energy_eV_per_atom": 4.26, "band_gap_eV": 0.0, "states_at_fermi_level_per_eV_per_atom": 0.69, "unenhanced_sommerfeld_coefficient_mJ_per_K2_per_mol_of_atoms": 1.64, "density_g_per_cm3": 11.01, "volume_Å3_per_atom": 14.09, "magnetic_order": "ferromagnetic", "kind_of_order_is_decided_in_this_method": true, "net_moment_μB_per_formula_unit": 7.9, "dimensions_of_bonding": 3, "is_polar": false, "nearest_neighbours_Å": {"Co–Pd": 2.62, "Ni–Pd": 2.64}, "neighbours": {"Co": "10 Pd at 2.62 to 2.76 Å and 2 Co at 2.72 Å [cuboctahedron]", "Ni": "12 Pd at 2.64 to 2.78 Å [cuboctahedron]", "Pd1": "3 Co (1 at 2.62 and 2 at 2.68 Å), 8 Pd at 2.67 to 2.83 Å and 1 Ni at 2.72 Å [cuboctahedron]", "Pd2": "1 Ni at 2.64 Å, 3 Co (1 at 2.66 and 2 at 2.76 Å) and 8 Pd (2 at 2.70, 4 at 2.71 and 2 at 2.74 Å) [cuboctahedron]", "Pd3": "3 Co (1 at 2.62 and 2 at 2.68 Å), 7 Pd at 2.67 to 2.75 Å and 2 Ni at 2.78 Å [cuboctahedron]", "Pd4": "1 Co at 2.69 Å, 2 Ni at 2.70 Å and 9 Pd at 2.71 to 2.79 Å [cuboctahedron]"}, "shortest_distances_of_other_pairs_Å": {"Co–Ni": 3.82, "Ni–Ni": 3.89}, "lowest_mixture_of_other_formulas": [{"formula": "Co2NiPd6", "space_group": "Fmmm", "share_of_atoms": 0.692, "formation_energy_eV_per_atom": -0.027, "structure_is_by_analogy": true}, {"formula": "CoPd8", "space_group": "I4/mmm", "share_of_atoms": 0.252, "formation_energy_eV_per_atom": -0.021, "structure_is_from": "OQMD"}, {"formula": "NiPd3", "space_group": "P4/mmm", "share_of_atoms": 0.056, "formation_energy_eV_per_atom": -0.023, "structure_is_by_analogy": true}], "energy_above_that_mixture_meV_per_atom": 27}, "structure": {"cell": {"a": 13.732, "b": 3.887, "c": 6.011, "beta": 104.9}, "sites": [["Co", "4i", 0.2731, 0, 0.364], ["Ni", "2a", 0, 0, 0], ["Pd", "4i", 0.0965, 0, 0.4561], ["Pd", "4i", 0.1797, 0, 0.917], ["Pd", "4i", 0.3589, 0, 0.8063], ["Pd", "4i", 0.4536, 0, 0.2682]], "relaxed_in": "r²SCAN", "before_relaxation": {"source": "a calculated one from the Alexandria database", "space_group": "C2/m", "cell": {"a": 13.877, "b": 3.878, "c": 6.108, "beta": 105.42}, "sites": [["Co", "4i", 0.2715, 0, 0.3725], ["Ni", "2a", 0, 0, 0], ["Pd", "4i", 0.0962, 0, 0.4573], ["Pd", "4i", 0.1816, 0, 0.9147], ["Pd", "4i", 0.3595, 0, 0.8066], ["Pd", "4i", 0.4535, 0, 0.266]]}}, "run_times": {"relaxation_and_ground_state": ["The learned potential PET-OMat, first guess at the structure, which DFT may not use (11 atoms): 7 s on 4 vCPUs (AMD EPYC).", "r²SCAN single point, 2 runs (11 atoms): 21 s (225 k-points, light settings) and 33 s (72 k-points, spin-polarised) on 4 vCPUs (Intel Xeon).", "r²SCAN single point, 23 runs (spin-polarised): from 12 s (11 atoms, 240 k-points, light settings) to 2.9 min (44 atoms, 72 k-points, light settings) on 16 vCPUs, summing to 16 min.", "r²SCAN relaxation, 5 runs (spin-polarised): from 43 s to 1.7 min (both of those: 22 atoms, 120 k-points, 5 steps) on 16 vCPUs, summing to 5.1 min.", "r²SCAN single point with band energies, 2 runs (11 atoms, 600 k-points, bands at 202 k-points, spin-polarised): 37 to 49 s each on 16 vCPUs (AMD EPYC).", "Together these used 6.0 vCPU-hours."]}}